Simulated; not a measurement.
{"formula": "BiMnO3", "space_group": "C2/c", "property": "orbital make-up of the electronic states", "method": {"name": "r²SCAN+U (U = 1.7 eV on Mn), with Löwdin's projections of the states", "program": "our DFT code", "known_error": "In our tests on eleven compounds of Cr to Ni, VASP's U, which acts on other orbitals than our DFT code's, gave the d states 1 to 9 points more of the valence edge, in one made the lowest empty state another band's, and moved the d states' centre up by up to 0.4 eV and the anion's p down by up to 0.6 in the five where those were compared, while another choice of orbitals often changes a share by 10 to 60% of itself."}, "notes": ["Our DFT code projects the states on free atoms' orbitals, made orthogonal by Löwdin's method, and our own script averages over energy, so counts and shares are approximate.", "A shell's centre is the mean energy of the middle 80% of its filled states, over all its element's atoms, and its marks are the means around their 10% and 90% points. Its count includes its share of the bonds, so a formally empty shell has one too.", "What a shell has below the lowest energy that is counted, as in the 2s bands of N, O and F, is left out, so its count can be short.", "Energies are from the valence-band top, and states are counted down to −12 eV, or −17 for Bi 6s. A shell may have gaps between its marks, so its centre is a mean and needn't be a level. Weight in a distant band can pull a mark far out, and the centre too.", "The U lowers the filled states of the shell that it acts on and raises the empty ones, so these figures depend on its size.", "The shares of the highest filled and the lowest empty state are means over any states that are degenerate with them. Those within 0.3 eV can differ, since a flatter band nearby can outweigh that state.", "The rest of the states lies in shells that aren't named, such as most elements' outer s, or in no orbital, as between the atoms. Most metals' empty p shells aren't projected on, so their neighbours' counts and shares take in part of that weight.", "These states are calculated without spin–orbit coupling, which would split Bi 6p.", "The remaining notes are on the crystal's structure and ground state.", "The ground state's two gaps alone don't show whether spin–orbit coupling has inverted the bands.", "In our tests on oxides, the gap in r²SCAN with a U missed measured ones by 0.5 eV on average, and was about as often too wide as too narrow.", "r²SCAN+U can choose the wrong magnetic order, or give one to a crystal that really has none."], "caution": "The crystal's structure or ground state is in some doubt; see the notes after the results.", "structure": {"cell": {"a": 9.583, "b": 5.635, "c": 9.891, "beta": 110.75}, "sites": [["Bi", "8f", 0.1366, 0.2162, 0.6259], ["Mn", "4c", 0.25, 0.25, 0], ["Mn", "4e", 0, 0.2131, 0.25], ["O", "8f", 0.0981, 0.1731, 0.0813], ["O", "8f", 0.1465, 0.4322, 0.3685], ["O", "8f", 0.147, 0.0455, 0.8358]], "relaxed_in": "r²SCAN+U (U = 1.7 eV on Mn)", "starting_structure": "a calculated one from the Materials Project"}, "values": {"filled_shells": {"Bi 6s": {"electrons_per_atom": 1.8, "centre_eV": -9.45, "lower_mark_eV": -11.0, "upper_mark_eV": -2.3}, "Bi 6p": {"electrons_per_atom": 1.3, "centre_eV": -4.67, "lower_mark_eV": -6.5, "upper_mark_eV": -2.3}, "Mn 3d": {"electrons_per_atom": 4.9, "centre_eV": -4.22, "lower_mark_eV": -6.4, "upper_mark_eV": -1.6}, "O 2p": {"electrons_per_atom": 5.0, "centre_eV": -3.86, "lower_mark_eV": -6.4, "upper_mark_eV": -1.7}}, "shares_within_0.3_eV_of_the_valence_band_top_percent": {"O 2p": 52, "Mn 3d": 42, "Bi 6p": 1, "the rest": 5}, "shares_within_0.3_eV_of_the_conduction_band_bottom_percent": {"Mn 3d": 53, "O 2p": 35, "Bi 6p": 3, "the rest": 8}, "shares_of_the_highest_filled_state_percent": {"O 2p": 54, "Mn 3d": 41, "Bi 6p": 1, "the rest": 5}, "shares_of_the_lowest_empty_state_percent": {"Mn 3d": 56, "O 2p": 33, "Bi 6p": 3, "the rest": 8}, "other_spins_edge_below_the_valence_band_top_eV": 1.39, "other_spins_edge_above_the_conduction_band_bottom_eV": 1.61, "top_and_bottom_have_opposite_spins": false}, "ground_state": {"method": "r²SCAN+U", "program": "our DFT code", "energy_above_hull_meV_per_atom": 22, "magnetic_order": "ferromagnetic"}, "notes_on_the_results": {"notes": ["The remaining notes are on the crystal's structure and ground state.", "The electrons with a U may settle in several states, and this is the lowest that a search found in this cell."]}, "run_times": {"this_property": ["Our DFT code, r²SCAN+U single point with density of states (20 atoms, 7×7×7 k-mesh, 12×12×12 k-mesh for the density of states, spin-polarised): 4.9 min on 16 vCPUs (Intel Xeon)."]}}